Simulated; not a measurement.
{"material": "GaN with La on 33.3% of the cation sites, as a (0001) film at 0% biaxial strain", "series": ["GaN with 16 X on cation sites, in a cell of 48 formula units, as a film at 0% strain: the element X changes", "GaN with n La on cation sites, in a cell of 48 formula units, as a film at 0% strain: the number n changes", "GaN with 16 La on cation sites, in a cell of 48 formula units, as a film: the strain changes"], "method": "Plane-wave PAW DFT in our DFT code, with static nuclei, in a neutral periodic cell of 48 formula units, Ga32La16N48. Structures were searched with the learned potential PET-MAD, which also proposed the steps, and relaxed on r²SCAN+rVV10's forces at the k-point (¼, ¼, ¼). Values in r²SCAN, PBEsol and LDA are each relaxed again in that functional, on its own lattice, and HSE06's are single points on the r²SCAN+rVV10 structures. Energies, gaps and charges are taken on four k-points that include Γ, after a search for lower electronic states, which also tries spin in the main method, and in the others if the gap is narrow. A gap is between the last filled and the first empty level there, a defect's included. The smooth cutoff is centred at 570 eV, or 510 eV in HSE06. The film is a bulk cell with no surfaces, whose plane is held at this strain from the same composition's stress-free wurtzite phase (positive is tensile). Its height is free. The cations are in one fixed quasi-random arrangement. Coordinations are Hoppe's effective ones, with their weighted bond lengths. The layered structure is the wurtzite's own cell, relaxed with each column's mean buckling held at zero, so it needn't be a minimum. Two cells' levels are lined up by the mean electrostatic potential at their N atoms. There is no vibrational, surface or interface energy.", "known_errors": ["The checks against measurements give mean differences, for r²SCAN+rVV10 unless another method is named. Our marks were set beforehand. A value's is in brackets, and changes between compositions or stresses have to be within 50% of their size, with 80% going the right way.", "The lattice constant a, against AlScN and GaScN films: 0.8% off on 13 values (mark 1%); the changes are 31% off; 9 of 9 go the right way. This met our marks.", "The ratio c/a, against AlScN, AlBN, GaScN and ZnMgO films: 0.9% off on 20 values (mark 1.5%); the changes are 33% off; 12 of 12 go the right way. This met our marks.", "The HSE06 gap, against AlScN, AlBN, AlYN and ZnMgO films: 12% off on 13 values (mark 10%); the changes are 39% off; 7 of 8 go the right way. This missed our marks.", "The dopant's share past which rock salt is lower than wurtzite, against where it first appears in films: 33% off on 4 values (mark 25%). This missed our marks. It's 49% against 35 to 40% in AlScN, 37% against 58% in ZnMgO, and 19% against 30% in AlCrN.", "Other dopants weren't checked, nor the effects of vacancies or strain.", "VASP's r²SCAN+rVV10 differs by 1% on 7 energies (of 339 meV per formula unit on average).", "In undoped crystals, on 33 energies (of 350 meV per formula unit on average), the differences from the RPA are 3% for r²SCAN+rVV10, 5% for r²SCAN, 9% for PBEsol, 6% for LDA and 4% for HSE06.", "A doped cell's stress-free phases are searched twice, the second time harder. So a lower form may remain.", "Another quasi-random arrangement of the dopants changed 36 energies between phases by 5% on average, and 27 meV per formula unit at most."], "energy_over_the_wurtzite_phase_meV_per_formula_unit": {"layered hexagonal (held flat)": {"r²SCAN+rVV10": 307.0, "r²SCAN": 284.6, "PBEsol": 289.4, "LDA": 310.7, "HSE06": 287.2, "methods_agree_on_the_sign": "yes"}}, "lowest_of_these": {"r²SCAN+rVV10": "wurtzite", "r²SCAN": "wurtzite", "PBEsol": "wurtzite", "LDA": "wurtzite", "HSE06": "wurtzite"}, "changes": {"from": "GaN with La on 33.3% of the cation sites, stress-free", "the layered hexagonal (held flat) phase's energy over the wurtzite phase's, in meV per formula unit": {"r²SCAN+rVV10": 11.5, "r²SCAN": 2.7, "PBEsol": 15.1, "LDA": 17.0, "HSE06": 8.3, "methods_agree_on_the_sign": "yes"}, "the wurtzite phase's gap, in eV": {"r²SCAN+rVV10": 0.0, "r²SCAN": 0.0, "PBEsol": 0.0, "LDA": 0.0, "HSE06": 0.0, "methods_agree_on_the_sign": "too close to tell"}, "the wurtzite phase's last filled and first empty levels, in eV": {"HSE06": [0.0, 0.0]}}, "phases": {"wurtzite": {"search": "PET-MAD relaxed 17 starts, of which 17 kept this phase, and r²SCAN+rVV10 refined 1.", "r²SCAN+rVV10": {"a_A": 3.431, "c_A": 5.52, "c_over_a": 1.609, "mean_u": 0.3803, "least_and_most_buckling_of_a_column_A": [0.26, 0.89], "volume_per_cation_site_A3": 28.14, "by_element": {"Ga": {"coordination": 3.9, "bond_A": 1.981, "bader_charge_e": 1.59}, "La": {"coordination": 4.0, "bond_A": 2.376, "bader_charge_e": 1.82}, "N": {"coordination": 3.2, "bond_A": 2.019, "bader_charge_e": -1.67}}, "mean_stress_in_the_plane_GPa": 0.0}, "r²SCAN": {"a_A": 3.445, "c_A": 5.532}, "PBEsol": {"a_A": 3.431, "c_A": 5.507}, "LDA": {"a_A": 3.394, "c_A": 5.466}, "gap_eV": {"r²SCAN+rVV10": 1.5, "r²SCAN": 1.52, "PBEsol": 1.12, "LDA": 1.2, "HSE06": 2.29}}, "layered hexagonal (held flat)": {"r²SCAN+rVV10": {"a_A": 3.431, "c_A": 6.0, "c_over_a": 1.749, "mean_u": 0.5, "least_and_most_buckling_of_a_column_A": [0.0, 0.0], "volume_per_cation_site_A3": 30.59, "by_element": {"Ga": {"coordination": 3.3, "bond_A": 1.92, "bader_charge_e": 1.55}, "La": {"coordination": 4.1, "bond_A": 2.4, "bader_charge_e": 1.87}, "N": {"coordination": 2.5, "bond_A": 1.938, "bader_charge_e": -1.66}}, "mean_stress_in_the_plane_GPa": -0.8}, "r²SCAN": {"a_A": 3.445, "c_A": 6.048}, "PBEsol": {"a_A": 3.431, "c_A": 5.974}, "LDA": {"a_A": 3.394, "c_A": 5.923}, "gap_eV": {"r²SCAN+rVV10": 1.1, "r²SCAN": 1.08, "PBEsol": 0.8, "LDA": 0.88, "HSE06": 1.84}, "last_filled_and_first_empty_levels'_shifts_from_the_wurtzite_phase_eV": {"HSE06": [0.25, -0.2]}}}, "r²SCAN+rVV10_structure_of_the_wurtzite_phase": {"cell_A": [[10.294, 0.0, 0.0], [0.0, 11.886, 0.0], [0.0, 0.0, 11.04]], "fractional_positions": {"Ga": "0.9985 0.0239 0.9881; 0.1686 0.2427 0.9954; 0.9977 0.1531 0.2366; 0.9958 0.0181 0.4996; 0.1402 0.2609 0.4991; 0.9872 0.1723 0.7438; 0.1574 0.4117 0.7517; 0.9965 0.6766 0.2767; 0.1608 0.9334 0.2687; 0.9858 0.4990 0.5211; 0.9851 0.6702 0.7512; 0.1539 0.9181 0.7546; 0.3305 0.1697 0.2630; 0.5087 0.4041 0.2569; 0.5245 0.2500 0.4761; 0.3269 0.4956 0.0144; 0.4933 0.7423 0.9931; 0.5296 0.9201 0.2593; 0.5231 0.7486 0.5058; 0.5133 0.9027 0.7384; 0.8241 0.2453 0.9744; 0.6807 0.1517 0.2624; 0.6901 0.9913 0.4969; 0.8352 0.2484 0.5061; 0.6735 0.1551 0.7234; 0.8297 0.4130 0.7379; 0.6406 0.5011 0.9882; 0.8526 0.9217 0.2621; 0.6863 0.5039 0.5092; 0.8322 0.7514 0.5144; 0.6746 0.6683 0.7379; 0.8452 0.9255 0.7377", "La": "0.1463 0.4014 0.2421; 0.9754 0.4863 0.9806; 0.1161 0.7686 0.0221; 0.1578 0.7681 0.5031; 0.3383 0.9905 0.0162; 0.5126 0.2655 0.0241; 0.3640 0.0146 0.4840; 0.3162 0.1567 0.7367; 0.5236 0.3964 0.7465; 0.3547 0.6753 0.2386; 0.3383 0.4802 0.4915; 0.3416 0.6678 0.7670; 0.6714 0.0087 0.9950; 0.8179 0.3988 0.2625; 0.7928 0.7653 0.9899; 0.6907 0.6657 0.2556", "N": "0.0051 0.9992 0.1803; 0.1666 0.2113 0.1724; 0.9886 0.1748 0.4261; 0.1263 0.4174 0.4509; 0.0015 0.0124 0.6804; 0.1283 0.2616 0.6777; 0.9971 0.1821 0.9269; 0.1817 0.4025 0.9452; 0.9740 0.5346 0.1934; 0.1565 0.7678 0.2489; 0.9717 0.6540 0.4541; 0.1519 0.9584 0.4376; 0.9943 0.5007 0.7088; 0.1405 0.7571 0.7257; 0.9639 0.6657 0.9224; 0.1472 0.9471 0.9269; 0.3492 0.0010 0.2412; 0.5109 0.2344 0.2371; 0.3213 0.2195 0.4341; 0.5519 0.4092 0.4302; 0.3320 0.9573 0.6945; 0.5155 0.2141 0.6481; 0.3301 0.1731 0.9454; 0.4769 0.4379 0.9437; 0.3484 0.4703 0.2000; 0.5341 0.7845 0.1595; 0.3599 0.6790 0.4601; 0.5483 0.8981 0.4322; 0.3163 0.4787 0.6998; 0.5306 0.7526 0.6776; 0.3211 0.6638 0.9978; 0.5121 0.8857 0.9120; 0.6874 0.9984 0.2140; 0.8317 0.2189 0.1601; 0.6857 0.1579 0.4391; 0.8358 0.4116 0.4746; 0.6770 0.9934 0.6794; 0.8292 0.2476 0.6827; 0.6706 0.1772 0.8979; 0.7793 0.4001 0.9155; 0.6423 0.4834 0.1636; 0.8697 0.7727 0.1971; 0.6799 0.6636 0.4631; 0.8514 0.9154 0.4461; 0.6921 0.5145 0.6815; 0.8341 0.7591 0.6945; 0.6263 0.6479 0.9139; 0.8596 0.9404 0.9129"}}, "run_times": ["one phase's search with PET-MAD, and its r²SCAN+rVV10 relaxations in our DFT code (96 atoms): 248 s on 4 vCPUs (AMD EPYC).", "one phase's search with PET-MAD, and its r²SCAN+rVV10 relaxations in our DFT code (96 atoms): 198 s on 8 vCPUs (AMD EPYC).", "one phase's r²SCAN+rVV10 relaxations in our DFT code as a clamped film, with starts and steps from PET-MAD (96 atoms): 208 s on 8 vCPUs (AMD EPYC).", "relaxations in our DFT code, with steps from PET-MAD, with no result as it ran out of memory: 140 s on 8 vCPUs (Intel Xeon).", "one route's r²SCAN+rVV10 relaxations and elastic bands in our DFT code, with starts and steps from PET-MAD (96 atoms): 537 s on 16 vCPUs (Intel Xeon).", "r²SCAN+rVV10 single points in our DFT code, with a search for lower electronic states and Bader charges (96 atoms): 588 s on 8 vCPUs (Intel Xeon).", "the phases, bands and saddle relaxed again in r²SCAN, in our DFT code, with steps from PET-MAD (96 atoms): 564 s on 8 vCPUs (Intel Xeon).", "r²SCAN single points in our DFT code, with a search for lower electronic states (96 atoms): 51 s on 8 vCPUs (AMD EPYC).", "the phases, bands and saddle relaxed again in PBEsol, in our DFT code, with steps from PET-MAD (96 atoms): 247 s on 8 vCPUs (Intel Xeon).", "PBEsol single points in our DFT code, with a search for lower electronic states (96 atoms): 124 s on 8 vCPUs (Intel Xeon).", "the phases, bands and saddle relaxed again in LDA, in our DFT code, with steps from PET-MAD (96 atoms): 431 s on 8 vCPUs (Intel Xeon).", "LDA single points in our DFT code, with a search for lower electronic states (96 atoms): 35 s on 8 vCPUs (AMD EPYC).", "HSE06 single points in our DFT code, with a search for lower electronic states (96 atoms): 1,834 s on 16 vCPUs (Intel Xeon)."]}